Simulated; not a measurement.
{"formula": "CsDyCdTe3", "space_group": "Cmcm", "property": "effective masses", "method": {"name": "r²SCAN+rVV10 without spin–orbit coupling or phonons, as the bare bands' conductivity masses, averaged over each edge's carriers at 300 K", "program": "Our DFT code and BoltzTraP2 26.3.1", "known_error": "We have no test with 4f electrons in the core, and in our tests against HSE06 with spin–orbit coupling, r²SCAN's mean masses were 8% off for the electrons of 12 semiconductors and 13% off for the holes of nine, which were mostly too light."}, "notes": ["A carrier's mass is the harmonic mean over directions.", "The distance to the next band is the least at one k-point, among the states within 0.1 eV of the edge.", "Spin–orbit coupling on its heavy atoms can change the masses markedly.", "Real 4f levels, which are left out, can lie within the gap, and then take the place of a band edge.", "Coordinates of k are in the reciprocal axes of the conventional cell.", "The remaining notes are on the crystal's structure and ground state.", "Dy is calculated as trivalent, with its 4f electrons held in the core, so their moment and levels are left out. Its PAW file is pslibrary's, regenerated with an added f projector that was set by agreement with VASP.", "The gap in r²SCAN+rVV10 is typically 20 to 30% too narrow, by our tests.", "With spin–orbit coupling a gap in r²SCAN+rVV10 is usually too narrow, so it needn't be nearer the real one than the gap without.", "The ground state's values with spin–orbit coupling are our DFT code's without it, plus the changes that VASP finds in r²SCAN, since our DFT code can't add it with our PAW files that hold 4f electrons in the core."], "caution": "The crystal's structure or ground state is in some doubt; see the notes after the results.", "values": {"electron_mass_mₑ": 0.54, "electron_masses_by_direction_mₑ": {"along a": 0.23, "along c": 1.3, "along b": 2.7}, "electron_density_of_states_mass_mₑ": 0.84, "effective_density_of_conduction_states_at_300_K_per_cm3": 1.9e+19, "conduction_bottom_at": "zone-boundary point k = (0, 1, 0)", "distance_to_the_next_conduction_band_eV": 0.17, "hole_mass_mₑ": 0.49, "hole_masses_by_direction_mₑ": {"along a": 0.21, "along c": 1.1, "along b": 2.2}, "hole_density_of_states_mass_mₑ": 0.73, "effective_density_of_valence_states_at_300_K_per_cm3": 1.6e+19, "valence_top_at": "Γ", "distance_to_the_next_valence_band_eV": 0.05}, "structure": {"cell": {"a": 4.488, "b": 16.724, "c": 11.759}, "sites": [["Cs", "4c", 0, 0.2514, 0.25], ["Dy", "4a", 0, 0, 0], ["Cd", "4c", 0, 0.5412, 0.25], ["Te", "4c", 0, 0.9358, 0.25], ["Te", "8f", 0, 0.3753, 0.545]], "relaxed_in": "r²SCAN+rVV10", "starting_structure": "a calculated one from the Materials Project"}, "ground_state": {"method": "r²SCAN+rVV10", "program": "our DFT code", "energy_above_hull_meV_per_atom": 0, "magnetic_order_without_4f_moments": "none"}, "notes_on_the_results": {"notes": ["The remaining notes are on the crystal's structure and ground state.", "The ground state's band edges weren't searched for again with spin–orbit coupling, so its gap with that may be too wide."]}, "run_times": {"this_property": ["Our DFT code, r²SCAN+rVV10 single point with band energies, 6 runs (12 atoms, 24 k-points): from 11 s (bands at 28 k-points) to 31 s (bands at 320 k-points) on 16 vCPUs (AMD EPYC), summing to 2.2 min.", "BoltzTraP2, band interpolation and Boltzmann transport (12 atoms, 6 bands, 594 irreducible k-points): 11 s on 4 vCPUs (Intel Xeon).", "Together these used 36 vCPU-minutes."]}}